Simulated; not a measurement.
{"formula": "Ag4SO4", "space_group": "I-42m", "property": "optical response and colour of a metal", "method": {"name": "r²SCAN", "program": "dft", "known_error": "In our tests on 21 metals, its reflectance near 633 nm missed the measured one by 4 percentage points in the median, but by 19 to 28 in copper, TiN and AuAl₂, and in an earlier test by 38 in VN."}, "notes": ["The spectrum is that of independent particles, without local fields or spin–orbit coupling. The free electrons' damping isn't calculated, but taken as 0.1 eV. The transitions between bands are smeared by 0.1 eV, and their lifetimes, which would smooth peaks and dips, are left out.", "A reflectance is a flat surface's at normal incidence, and the colour is that of its mirror reflection in daylight. They and ε are means over polarisations. The film is free-standing and has that mean ε, and the sunlight is AM1.5G. The sphere is far smaller than the wavelength, and a value for a range is a mean over photon energy. The dip is the lowest clear local minimum from 390 to 750 nm, and its place is only rough.", "r²SCAN puts the filled d bands of Ag too high, so any transitions from them begin too low, in a true metal by some tenths of an eV.", "The remaining notes are on the crystal's structure and ground state.", "r²SCAN puts Cu's and Ag's filled d levels too high, so such a compound's gap is typically 0.8 to 1.5 eV too narrow, and can close."], "caution": "Some of these results are doubtful; see the notes after them.", "structure": {"cell": {"a": 8.195, "c": 4.136}, "sites": [["Ag", "8f", 0.334, 0, 0], ["S", "2b", 0, 0, 0.5], ["O", "8i", 0.1064, 0.1064, 0.2992]], "relaxed_in": "r²SCAN", "starting_structure": "a calculated one, made by putting other elements into a structure from the Materials Project or the Crystallography Open Database and relaxing it with the learned potential PET-OMat"}, "values": {"unscreened_plasma_energy_of_free_electrons_eV": null, "polarisation_of_plasmon_and_onset": "none, as they are those of the mean ε", "lowest_plasmon_eV": null, "interband_onset_eV": null, "reflectance_percent": {"450 nm": 15, "550 nm": 24, "633 nm": 41, "650 nm": 42}, "permittivity_at_633_nm": {"ε1": 3.2, "ε2": 0.09}, "dip_in_reflectance": {"wavelength_nm": 500, "reflectance_percent": 13}, "interband_ε2": {"0.5 eV": 6.4, "0.75 eV": 1.1, "1 eV": 0.41, "1.25 eV": 0.2, "1.5 eV": 0.12, "2 eV": 0.06, "3 eV": 2.1, "5 eV": 3.2}, "colour_CIELAB": {"L*": 60, "a*": 20, "b*": 24, "C*": 31}, "sunlight_absorbed_by_an_opaque_piece_percent": 66, "daylight_through_a_10_nm_film_percent": 95, "width_of_hyperbolic_range_eV": 1.76, "absorption_of_a_small_sphere_in_water_um2_per_um3": {"400 to 700 nm": 3.8, "700 to 1350 nm": 21}, "mean_interband_ε2_from_800_to_2500_nm": 0.97}, "ground_state": {"method": "r²SCAN", "program": "dft", "energy_above_hull_meV_per_atom": 78, "magnetic_order": "none"}, "notes_on_the_results": {"notes": ["In this method it is a semimetal, whose few free carriers depend on how the Fermi level is smeared. Their plasma energy comes out about 1.3 eV (0.3 across c and 2.3 along c), which is too rough to count as a value, and the plasmon gets none either.", "Up to 8 eV, the mean ε₂ of the transitions between bands has a local peak of 3.5 at 3.3 eV. It is already over 1 at 0.3 eV, the lowest energy that is looked at, so no onset is given. But it falls under 1 higher up. Counting only energies below 5 eV, it stays there longest from 0.78 eV, and that stretch ends at 2.89 eV.", "At 633 nm, by axis, ε is 5.6 + 0.05i across c and −1.6 + 0.15i along c. Depending on the polarisation, it reflects 17% across c and 91% along c, a contrast of 75 points by the unrounded values.", "Between 0.5 and 5 eV, a small sphere of it in water absorbs with its most prominent peak at 1.70 eV, where its cross-section for each volume is 255 μm² per μm³ and ε is −3.5 + 0.24i for the polarisation that absorbs most. The sphere's plasmon needs ε₁ near −3.5 and a small ε₂.", "From 0.46 eV to 2.22 eV the crystal is hyperbolic: ε₁ is negative for one polarisation and positive for another, and in both larger in size than ε₂. The loss matters least at 1.40 eV, where ε is 5.0 + 0.09i across c and −7.2 + 0.44i along c. Its lower end is set by the positive ε₁, and just beyond it ε is 1.6 + 1.7i across c. Its upper end is set by the negative ε₁, and just beyond it ε is −0.12 + 0.14i along c."]}, "run_times": {"this_property": ["r²SCAN single point with independent-particle optics (9 atoms, 648 k-points, 96 bands, k·p interpolation between the k-points): 69 s on 4 vCPUs (AMD EPYC)."]}}